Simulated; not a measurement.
{"formula": "MgTe2O5", "space_group": "Pbcn", "property": "the electronic and static permittivities, Born charges and optical vibrations at Γ", "method": {"name": "the dielectric response, starting from the crystal as relaxed in B3LYP", "program": "our DFT code", "run_in": "B3LYP", "by_quantity": ["birefringence: B3LYP, of the electrons alone, at long wavelengths; in size", "refractive index: B3LYP, of the electrons alone, at long wavelengths"], "in_general": "Perturbation theory gives the electronic permittivity and, except in most magnets, the Born charges. Where it can't take the ground state's functional, another stands in. Harmonic vibrations give the ions' part. Against measurements, r²SCAN's electronic permittivity was typically 5% off (HSE06's 2%), at worst 31% high or 66% low, and the top frequency 3%. Across 120 crystals, r²SCAN's static permittivity was typically 4% off below 20, and 21% above. Our DFT code gives the electrons' response and force constants. A repeat uses VASP. Our own scripts take slopes where runs give only forces or Berry phases, impose symmetry and sum rules, find the modes, and apply Gonze and Lee's formulas.", "caveats": ["Our DFT code calculated the response to a field and the vibrations at Γ by perturbation theory in B3LYP, for the relaxed crystal. The force constants come from a coarser k-mesh than usual, and are corrected by the change that r²SCAN shows between the two. The field's k-mesh was a little too coarse. So the response is corrected by two thirds of the change that r²SCAN shows from that mesh to a converged one, since HSE06's electronic permittivity changed by about that share in our tests.", "Those differ slightly, which adds to the error of any difference between the runs, and can by itself fail a check."]}, "structure": {"cell": {"a": 7.42, "b": 10.831, "c": 6.051}, "sites": [["Mg", "4c", 0, 0.0587, 0.25], ["Te", "8d", 0.1381, 0.3469, 0.0134], ["O", "4c", 0, 0.4355, 0.25], ["O", "8d", 0.1478, 0.0651, 0.5512], ["O", "8d", 0.1882, 0.207, 0.1839]], "relaxed_in": "B3LYP", "starting_structure": "a measured one from the Crystallography Open Database"}, "values": {"electronic_permittivity": 3.8, "static_permittivity": 14.0, "refractive_index": 1.95, "birefringence": 0.096, "lowest_optical_vibration_at_Γ_in_cm⁻¹": 48, "highest_vibration_at_Γ_without_the_longitudinal_shift_in_cm⁻¹": 802, "highest_vibration_at_Γ_with_the_longitudinal_shift_in_cm⁻¹": 802}, "notes_on_the_results": {"notes": ["Our DFT code calculated the response to a field and the vibrations at Γ by perturbation theory in B3LYP, for the relaxed crystal. The force constants come from a coarser k-mesh than usual, and are corrected by the change that r²SCAN shows between the two. The field's k-mesh was a little too coarse. So the response is corrected by two thirds of the change that r²SCAN shows from that mesh to a converged one, since HSE06's electronic permittivity changed by about that share in our tests. Uncorrected, its mean is 3.79.", "Electronic permittivity ε∞, with the ions held: 3.71 along a, 3.66 along b and 4.04 along c, with a mean of 3.80. Well below the gap and above the vibrations, the mean gives a refractive index of 1.950, and the birefringence is 0.096.", "Born charges in e, as means over directions: Mg +2.41 (principal values +2.02, +2.55 and +2.66), Te +3.84 (principal values +2.43, +3.43 and +5.65), O1 −2.50 (principal values −4.41, −2.03 and −1.06), O2 −1.76 (principal values −2.71, −1.56 and −1.00), O3 −2.04 (principal values −3.67, −1.32 and −1.12).", "Static permittivity, with the ions free and the cell held: 21.2 along a, 7.98 along b and 12.8 along c, with a mean of 14.0. Of the 10.2 that the ions add to the mean, 2.50 comes from the vibration at 62 cm⁻¹ (kinetic energy 87% Te and 13% O), 1.41 from that at 89 cm⁻¹ (69% Te, 21% O and 10% Mg) and 1.11 from that at 154 cm⁻¹ (70% O and 29% Te). The polar vibrations' mean frequency, weighted by what each adds and taken over inverse squares, is 104 cm⁻¹.", "Optical vibrations at Γ, without the longitudinal shift, run from 48 to 802 cm⁻¹, and number 93. The lowest one's kinetic energy is 81% Te and 18% O, and the highest one's 92% O. With the field that a long polar wave brings, the polar vibrations reach 795 cm⁻¹ at most, so the highest frequency is still the 802 of one that isn't polar."]}, "run_times": {"this_calculation": ["Our DFT code, B3LYP DFPT Γ-point phonons with their ground state (32 atoms, 8 k-points): 39 min on 16 vCPUs (AMD EPYC).", "Our DFT code, r²SCAN DFPT Γ-point phonons with their ground state, 2 runs (32 atoms): 47 s (8 k-points) and 71 s (36 k-points) on 16 vCPUs (AMD EPYC).", "Our DFT code, B3LYP single point (32 atoms, 12 k-points): 22 s on 16 vCPUs (AMD EPYC).", "Our DFT code, B3LYP DFPT permittivity and Born charges with their ground state (32 atoms, 12 k-points): 7.8 min on 32 vCPUs (AMD EPYC).", "Our DFT code, r²SCAN DFPT permittivity and Born charges with their ground state (32 atoms, 12 k-points): 71 s on 16 vCPUs (AMD EPYC).", "Our DFT code, r²SCAN DFPT permittivity and Born charges with their ground state (32 atoms, 36 k-points, further k-points of its own for the field's response): 37 s on 16 vCPUs (AMD EPYC).", "Together these used 16 vCPU-hours."]}}